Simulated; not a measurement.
{"formula": "Ba4GeSiS8", "space_group": "Pmc2_1", "property": "large polarons", "method": {"name": "r²SCAN+rVV10, by Fröhlich's model and Feynman's solution of it, from the band masses, the Born charges and the vibrations at Γ, with the response to a field in r²SCAN", "program": "dft", "known_error": "In our tests on six simple semiconductors and halides, the electrons' coupling lay within 20% of the value that follows from measurements in five (listed by Devreese, arXiv:cond-mat/0004497) and was half of it in CuCl (whose measured phonon we took from memory), and holes, edges of d or f bands and compounds of Pb, Bi or Po weren't tested."}, "notes": ["Masses are in electron masses, at the polar phonons' energy from each band edge, and α is the Fröhlich coupling. The model leaves out short-range forces, which can trap a carrier whatever its α.", "Here k is in the reciprocal vectors of the cell that is given.", "The remaining notes are on the crystal's structure and ground state.", "The gap in r²SCAN+rVV10 is typically 20 to 30% too narrow, by our tests."], "values": {"electron_frohlich_coupling": 3.32, "electron_polaron_binding_meV": 83, "electron_polaron_mass_m_e": 2.0, "hole_frohlich_coupling": null, "hole_polaron_binding_meV": null, "hole_polaron_mass_m_e": null, "mean_longitudinal_polar_phonon_meV": 23}, "structure": {"cell": {"a": 6.797, "b": 12.151, "c": 8.944}, "sites": [["Ba", "2a", 0, 0.0796, 0], ["Ba", "2a", 0, 0.3285, 0.3545], ["Ba", "2b", 0.5, 0.1569, 0.6138], ["Ba", "2b", 0.5, 0.4207, 0.9607], ["Ge", "2a", 0, 0.3256, 0.7518], ["Si", "2b", 0.5, 0.1742, 0.2118], ["S", "2a", 0, 0.1539, 0.6685], ["S", "2a", 0, 0.3478, 0.9954], ["S", "2b", 0.5, 0.1542, 0.9765], ["S", "2b", 0.5, 0.3389, 0.2894], ["S", "4c", 0.2469, 0.1003, 0.3036], ["S", "4c", 0.2659, 0.3944, 0.6524]], "relaxed_in": "r²SCAN+rVV10", "starting_structure": "a calculated one from the Materials Project"}, "ground_state": {"method": "r²SCAN+rVV10", "program": "dft", "energy_above_hull_meV_per_atom": 10, "magnetic_order": "none"}, "notes_on_the_results": {"notes": ["ε∞ is 4.86 and ε₀ is 14.9, and 1/ε∞ − 1/ε₀, as a mean over directions, is 0.138. The longitudinal polar modes that screen most lie between 11 and 68 meV. One mean stands for them only roughly.", "Electrons, at Γ: the conductivity mass is 0.72, and α uses ⟨√m⟩² = 0.95. Summed over the polar modes, α is 3.32, and with a mean phonon of 24 meV the length √(ħ/2mω) is 13.0 Å. The polaron is bound by 82.9 meV, and its mass is 2.0. With the band's anisotropy, the coupling adds to the polaron's mass, to first order, as α = 4.58 would in a round band. By direction and band, the masses run from about 0.33 to 5.9 or more, so one mass stands for them only roughly.", "Holes, at Γ: the conductivity mass is 1.2, and α uses ⟨√m⟩² = 2.1, over 4 bands. Summed over the polar modes, α is 4.96, and with a mean phonon of 24 meV the length √(ħ/2mω) is 8.8 Å. The polaron is bound by 127 meV, and its mass is 14. With the band's anisotropy, the coupling adds to the polaron's mass, to first order, as α = 7.97 would in a round band. The bands' mixing, which is left out, would make the polaron heavier. By direction and band, the masses run from about 0.27 to 94 or more, so one mass stands for them only roughly. The polaron's mass is unsure, since at so strong a coupling it rises steeply with any error in α, and the carrier may trap itself. The conductivity mass and the polaron's mass are unsure, since they depend on how the band is interpolated and averaged between the calculated directions. None of these numbers for the holes counts as a value, since in some directions their band turns back short of the energy at which its mass is fitted, so that the fitted masses jump from one direction to the next, and since in r²SCAN+rVV10 another valley at the zone-boundary point k = (0.5, 0.5, 0), or a flat stretch of the band, lies within 0.05 eV of their edge, and the model leaves that out.", "Each band within 0.12 eV of an edge is calculated out to 0.4 Å⁻¹ from it, and interpolated smoothly between the calculated directions. The conductivity mass is from the carriers' mean squared speed in those bands, by Boltzmann's weights. Their kT is set to two fifths of the phonons' energy, so that a parabolic band's current would be carried at that energy.", "For the coupling and the range of masses, a band is taken as a parabola in each direction, which understates α and the polaron's mass where it flattens further out. Where it doesn't reach the phonons' energy, the parabola is fitted where it comes nearest to that, and is rough. In the coupling, a split-off band counts by its Boltzmann factor at 300 K, or is left out if it's over 0.04 eV away and flat in some direction. A polaron's mass is the conductivity mass times the factor that Feynman's whole solution gives for the ellipsoid that best fits its band."]}, "run_times": {"this_property": ["r²SCAN+rVV10 finite-difference Γ-point phonons with their ground state (28 atoms, 24 k-points): 14 min on 16 vCPUs (Intel Xeon).", "r²SCAN DFPT permittivity and Born charges with their ground state (28 atoms, 24 k-points, further k-points of its own for the field's response): 1.9 min on 16 vCPUs (Intel Xeon).", "r²SCAN+rVV10 single point with band energies, 3 runs (28 atoms, 18 k-points): from 15 s (bands at 4 k-points) to 47 s (bands at 56 k-points) on 16 vCPUs (Intel Xeon), summing to 87 s.", "Together these used 4.7 vCPU-hours."]}}